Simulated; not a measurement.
{"formula": "Ba2Cu3", "space_group": "R-3m", "property": "Bader charges", "method": {"name": "r²SCAN, with Bader's analysis of the density", "program": "our DFT code", "known_error": "In our tests on over 100 crystals, our DFT code's and VASP's mean charges of an element differed by 0.01 e in the median, and by about 0.3 e at most, in perchlorates, where our DFT code's match a calculation with all the electrons."}, "notes": ["Sites are numbered by element in the order of the structure's list, and are given only where an element's atoms differ by 0.05 e or more.", "A Bader charge is not an oxidation state: in a salt it's usually smaller, and in an alloy it also counts how the atoms share the space.", "Our own script averages the atoms' charges, and gives any maximum of the density on a bond between two like atoms of a non-metal or metalloid to those atoms.", "Electrons between the atoms, as in an electride, count as an atom's unless the density has a maximum there."], "structure": {"cell": {"a": 4.447, "c": 25.15}, "sites": [["Ba", "6c", 0, 0, 0.4146], ["Cu", "3a", 0, 0, 0], ["Cu", "6c", 0, 0, 0.1666]], "relaxed_in": "r²SCAN", "starting_structure": "a calculated one from the Alexandria database"}, "values": {"mean_charges_e": {"Ba": 1.14, "Cu": -0.76}, "charges_of_unlike_sites_e": {"Cu1": -1.01, "Cu2": -0.64}, "mean_basin_volumes_Å3": {"Ba": 30.1, "Cu": 27.8}}, "ground_state": {"method": "r²SCAN", "program": "our DFT code", "energy_above_hull_meV_per_atom": 116, "magnetic_order": "none"}, "run_times": {"this_property": ["Our DFT code, r²SCAN single point with Bader charges (5 atoms, 722 k-points): 16 s on 4 vCPUs (AMD EPYC)."]}}